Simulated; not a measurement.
{"material": "amorphous SiO₂/largely crystalline HfO₂ with an oxide layer of 50% Pb and 50% Sr", "family": "dipole layers between amorphous silica and largely crystalline hafnia", "design": {"dopant": "Sr", "codopant": "Pb", "share": 50}, "added_cations_1e14_per_cm2": {"Pb": 3.63, "Sr": 3.63}, "method": "Learned potentials made this structure. NEP89 quenched the two films, and PET-MAD relaxed them, and then, with every mass set to 25 u, melted the middle of the stack at 5000 K, held it at 3200 K for 4.5 ps, cooled it to 1400 K in 9 ps and then to 100 K, and relaxed it. r²SCAN at 500 eV (PAW, Γ point, dipole correction) then relaxed it for up to 12 steps, towards 0.12 eV/Å. Atoms tagged 0 stayed where the potentials put them, and those tagged 2 moved as one body. The undoped stacks' and crystalline oxides' values were calculated beforehand in the DFT code, with the same PAW files. A threshold shift is the vacuum step of a blank, which is the same stack with a layer of HfO₂, less this stack's.", "check_against_measurements": "This method missed its check: for six elements, differences between mean shifts were 0.32 V off, where 0.25 was allowed and predicting no change gives 0.44. That supports a large change's direction, and not its size. The other quantities are unchecked. No measured shift was compared for Pb. Measured with Sr alone, in other stacks: the most negative of five caps of unknown dose (Kirsch et al., Applied Physics Letters, 2008), whose shifts were 0.25 to 0.6 V in size (Sivasubramani et al., VLSI Symposium 2007).", "limits": "There is no silicon channel, gate metal or fixed charge, and the layer was put at the interface by hand. The potentials have no explicit long-range electrostatics. PET-MAD's energies favour large dipoles more than r²SCAN's do, so it probably exaggerates differences between layers. The slab's free faces can set its gap. The melt's height is fixed by an assumed volume for each oxide, which the added thickness mostly repeats.", "note": "This is one small glass. Its step scatters from glass to glass by 0.6 to 1.2 V, depending on the layer, so only the mean of many is a prediction. A state's shares are as the DFT code divides it among the atoms, and another division would give other shares.", "zero_of_the_shifts": "The blank only adds HfO₂ to HfO₂, which should shift nothing, yet its vacuum step lies 0.26 ± 0.05 V from that of the stack with no layer, for an unknown cause. So the zero of these shifts is unsure by about that much, and those from the blank were mostly more negative than the measured ones.", "threshold_shift_of_all_cells_V": {"mean": -1.064, "standard_error": 0.081, "cells": 126, "mean_from_the_stack_with_no_layer": -0.791}, "r2SCAN": {"vacuum_step_hafnia_less_silica_eV": -0.653, "slab_gap_eV": 3.446, "highest_filled_state_shares": {"Si": 0.02, "O": 0.76, "Hf": 0.02, "Pb": 0.19, "Sr": 0.01}, "lowest_empty_state_shares": {"Si": 0.01, "O": 0.38, "Hf": 0.04, "Pb": 0.49, "Sr": 0.08}, "threshold_shift_V": -1.439, "largest_force_left_eV_per_angstrom": 0.102, "dopants": {"Pb": {"effective_coordination_number": 2.87, "oxygen_bond_angstrom": 2.319, "share_of_its_oxygens_on_Si": 0.38, "share_of_its_oxygens_on_Hf": 0.69}, "Sr": {"effective_coordination_number": 4.71, "oxygen_bond_angstrom": 2.494, "share_of_its_oxygens_on_Si": 0.39, "share_of_its_oxygens_on_Hf": 0.67}}, "Si_O_Si_bridges": 43, "oxygens_on_one_Si": 10, "O_O_bonds": 0}, "structure_from_the_learned_potentials": {"cell_angstrom": [10.5, 10.5, 30.0], "elements": "Si O Si Si Si O O O O Si O O Si O O O O O Si O O Si O O Si Si O Si O Si O O O O Si O O Si O Si O O O Si Si O Si Si Si O Si O O O Si O O O O O O O O Si O O O O O Si O O O Hf Hf Hf Hf Hf Hf O Hf O Hf O O O O O Hf Hf O O O O Hf O O O Hf O O O O O Hf O O O O Hf Hf Hf Hf O O O O O O O O Hf O Hf O O O Hf O O O O Hf O O O O Hf O Hf O O Hf O Pb Sr O O O O O Sr Sr Pb Pb O O O Sr Pb", "tags": "1111011000111011111000110010011000100100011110010011110001100100001101111212212111112121222112222111121212112122121122111121122111221122222212221111111111111111", "positions_angstrom": [[8.708, 8.867, 12.37], [9.283, 10.33, 12.875], [6.062, 7.755, 11.814], [2.432, 7.554, 9.787], [8.864, 7.868, 6.651], [10.353, 2.172, 12.31], [1.753, 6.671, 10.945], [5.533, 2.681, 6.988], [7.373, 4.471, 6.348], [2.384, 2.802, 9.204], [1.767, 6.754, 13.664], [0.969, 4.622, 12.255], [5.126, 4.963, 12.06], [10.433, 10.126, 8.879], [4.82, 0.006, 11.067], [8.655, 1.167, 10.036], [8.904, 8.509, 10.75], [3.454, 1.851, 9.973], [8.006, 7.59, 9.731], [9.747, 3.645, 5.699], [7.304, 3.575, 8.792], [9.928, 2.061, 6.08], [3.582, 5.359, 12.374], [8.951, 4.525, 16.852], [4.35, 5.27, 9.108], [6.373, 3.944, 7.499], [2.777, 9.025, 10.388], [0.784, 9.171, 7.867], [3.167, 4.187, 8.989], [2.043, 5.903, 12.377], [2.391, 2.539, 12.807], [6.188, 0.344, 5.97], [8.029, 0.079, 7.815], [1.421, 7.861, 8.552], [1.186, 3.024, 11.893], [2.064, 2.247, 7.74], [4.922, 0.519, 8.322], [7.642, 2.236, 10.703], [10.311, 8.581, 6.73], [8.949, 4.845, 6.481], [3.718, 6.763, 9.188], [8.739, 7.374, 17.209], [7.08, 8.762, 12.599], [8.51, 4.553, 9.366], [4.851, 1.073, 9.848], [1.906, 10.106, 7.184], [2.13, 1.106, 6.607], [9.067, 1.462, 12.966], [5.07, 1.144, 6.822], [5.334, 5.141, 7.84], [3.678, 9.468, 11.668], [4.539, 8.141, 12.058], [6.115, 2.004, 10.224], [8.333, 6.015, 10.028], [7.746, 10.481, 6.209], [3.649, 1.097, 6.024], [9.071, 6.394, 5.976], [5.232, 4.918, 10.418], [10.365, 5.712, 18.778], [9.815, 1.931, 7.708], [0.899, 1.515, 5.609], [2.996, 10.062, 12.954], [9.45, 4.824, 8.038], [9.256, 0.728, 8.647], [8.181, 7.773, 8.136], [7.981, 8.925, 5.769], [5.594, 3.688, 12.846], [7.642, 1.77, 12.25], [8.751, 1.072, 5.492], [10.404, 4.545, 17.578], [6.475, 7.806, 10.228], [1.171, 2.925, 10.247], [1.765, 0.972, 20.937], [7.053, 9.039, 24.079], [8.83, 7.197, 19.216], [8.803, 6.455, 22.98], [5.301, 1.203, 22.977], [3.547, 4.973, 20.417], [5.301, 6.453, 22.981], [6.197, 6.237, 12.402], [7.169, 4.517, 20.385], [9.021, 3.452, 20.669], [8.884, 2.036, 19.012], [4.894, 9.137, 19.728], [1.8, 10.334, 24.448], [7.323, 3.211, 18.902], [0.056, 5.046, 22.501], [1.766, 6.168, 20.849], [0.052, 9.042, 24.08], [1.801, 6.453, 22.984], [0.048, 10.296, 22.496], [1.712, 9.025, 16.663], [1.197, 4.789, 16.682], [3.55, 10.291, 22.493], [0.052, 3.79, 24.082], [7.053, 2.316, 22.69], [1.799, 2.64, 24.505], [5.276, 6.393, 20.858], [7.594, 3.132, 15.69], [1.729, 1.296, 15.86], [2.011, 9.442, 19.468], [8.803, 7.891, 24.507], [2.067, 3.688, 20.242], [5.301, 10.332, 24.45], [6.803, 10.21, 20.319], [0.053, 7.572, 22.69], [6.036, 4.329, 16.626], [7.112, 0.569, 18.585], [8.8, 10.332, 24.454], [3.486, 0.083, 20.246], [8.803, 1.204, 22.979], [3.552, 9.039, 24.078], [0.253, 10.183, 20.367], [1.802, 7.893, 24.508], [5.302, 0.989, 20.82], [7.273, 8.379, 19.656], [7.054, 10.289, 22.494], [3.551, 7.566, 22.692], [10.202, 8.385, 19.858], [8.776, 0.645, 20.684], [8.62, 1.921, 16.944], [1.714, 0.258, 17.506], [0.051, 2.324, 22.687], [7.423, 6.023, 16.634], [8.743, 6.05, 20.885], [7.053, 7.566, 22.69], [8.799, 5.082, 24.451], [5.499, 7.31, 19.095], [5.198, 3.862, 20.238], [6.201, 1.692, 15.626], [5.302, 2.64, 24.504], [3.548, 5.039, 22.498], [0.302, 4.537, 20.479], [5.737, 7.192, 16.95], [7.049, 5.04, 22.496], [3.551, 2.317, 22.69], [5.3, 5.081, 24.454], [3.55, 3.788, 24.081], [8.803, 2.64, 24.507], [1.799, 1.205, 22.976], [3.82, 6.096, 18.627], [5.302, 7.891, 24.504], [7.052, 3.788, 24.079], [1.802, 5.083, 24.46], [4.19, 5.654, 16.279], [1.22, 8.932, 14.266], [8.586, 3.622, 10.708], [3.386, 0.944, 18.442], [7.695, 5.169, 14.813], [10.467, 0.546, 18.568], [7.101, 5.887, 18.811], [1.656, 7.352, 18.415], [4.536, 1.645, 13.423], [7.581, 0.012, 16.432], [0.976, 3.085, 14.941], [8.904, 2.135, 14.412], [9.456, 7.804, 13.291], [0.002, 3.263, 18.578], [5.275, 2.411, 18.183], [8.82, 5.6, 12.951]]}, "structure_after_r2SCAN": {"cell_angstrom": [10.5, 10.5, 30.0], "elements": "Si O Si Si Si O O O O Si O O Si O O O O O Si O O Si O O Si Si O Si O Si O O O O Si O O Si O Si O O O Si Si O Si Si Si O Si O O O Si O O O O O O O O Si O O O O O Si O O O Hf Hf Hf Hf Hf Hf O Hf O Hf O O O O O Hf Hf O O O O Hf O O O Hf O O O O O Hf O O O O Hf Hf Hf Hf O O O O O O O O Hf O Hf O O O Hf O O O O Hf O O O O Hf O Hf O O Hf O Pb Sr O O O O O Sr Sr Pb Pb O O O Sr Pb", "tags": "1111011000111011111000110010011000100100011110010011110001100100001101111212212111112121222112222111121212112122121122111121122111221122222212221111111111111111", "positions_angstrom": [[8.711, 8.747, 12.382], [9.306, 10.208, 12.868], [6.065, 7.674, 11.815], [2.402, 7.503, 9.796], [8.864, 7.868, 6.651], [10.367, 2.074, 12.312], [1.725, 6.557, 10.908], [5.533, 2.681, 6.988], [7.373, 4.471, 6.348], [2.384, 2.802, 9.204], [1.76, 6.694, 13.632], [0.964, 4.524, 12.298], [5.111, 4.896, 12.041], [10.433, 10.126, 8.879], [4.781, -0.042, 11.049], [8.669, 1.149, 10.047], [8.916, 8.456, 10.755], [3.473, 1.859, 9.96], [8.018, 7.551, 9.731], [9.747, 3.645, 5.699], [7.304, 3.575, 8.792], [9.928, 2.061, 6.08], [3.565, 5.283, 12.335], [8.826, 4.007, 16.988], [4.35, 5.27, 9.108], [6.373, 3.944, 7.499], [2.717, 8.961, 10.442], [0.784, 9.171, 7.867], [3.167, 4.187, 8.989], [2.024, 5.817, 12.363], [2.424, 2.409, 12.764], [6.188, 0.344, 5.97], [8.029, 0.079, 7.815], [1.421, 7.861, 8.552], [1.202, 2.941, 11.906], [2.064, 2.247, 7.74], [4.922, 0.519, 8.322], [7.657, 2.194, 10.749], [10.311, 8.581, 6.73], [8.949, 4.845, 6.481], [3.718, 6.763, 9.188], [8.663, 6.861, 17.379], [7.078, 8.683, 12.602], [8.517, 4.525, 9.374], [4.85, 1.054, 9.854], [1.906, 10.106, 7.184], [2.13, 1.106, 6.607], [9.107, 1.333, 12.977], [5.07, 1.144, 6.822], [5.334, 5.141, 7.84], [3.666, 9.399, 11.681], [4.545, 8.075, 12.03], [6.137, 1.948, 10.254], [8.358, 5.984, 10.035], [7.746, 10.481, 6.209], [3.649, 1.097, 6.024], [9.071, 6.394, 5.976], [5.245, 4.904, 10.402], [10.265, 5.129, 18.906], [9.815, 1.931, 7.708], [0.899, 1.515, 5.609], [3.023, 9.98, 12.993], [9.45, 4.824, 8.038], [9.256, 0.728, 8.647], [8.181, 7.773, 8.136], [7.981, 8.925, 5.769], [5.58, 3.594, 12.775], [7.68, 1.706, 12.291], [8.751, 1.072, 5.492], [10.286, 3.993, 17.695], [6.485, 7.737, 10.231], [1.172, 2.892, 10.251], [1.665, 0.328, 21.054], [6.95, 8.341, 24.196], [8.73, 6.606, 19.382], [8.7, 5.757, 23.097], [5.198, 0.505, 23.095], [3.423, 4.343, 20.52], [5.198, 5.754, 23.098], [6.186, 6.159, 12.424], [7.049, 3.904, 20.475], [8.918, 2.803, 20.747], [8.776, 1.436, 19.097], [4.782, 8.524, 19.831], [1.697, 9.636, 24.566], [7.224, 2.636, 18.962], [-0.047, 4.348, 22.618], [1.661, 5.511, 20.969], [-0.051, 8.343, 24.197], [1.698, 5.755, 23.102], [-0.055, 9.597, 22.613], [1.635, 8.571, 16.729], [1.058, 4.287, 16.782], [3.447, 9.592, 22.611], [-0.051, 3.091, 24.199], [6.95, 1.618, 22.807], [1.696, 1.942, 24.622], [5.188, 5.729, 20.97], [7.573, 2.683, 15.78], [1.559, 0.822, 15.976], [1.895, 8.872, 19.521], [8.7, 7.192, 24.624], [1.955, 3.056, 20.308], [5.198, 9.633, 24.568], [6.717, 9.611, 20.425], [-0.05, 6.874, 22.807], [5.971, 3.834, 16.676], [7.024, -0.035, 18.665], [8.697, 9.634, 24.572], [3.391, -0.53, 20.341], [8.7, 0.506, 23.097], [3.449, 8.341, 24.195], [0.145, 9.575, 20.471], [1.698, 7.195, 24.626], [5.203, 0.352, 20.942], [7.162, 7.755, 19.864], [6.951, 9.591, 22.611], [3.448, 6.867, 22.81], [10.131, 7.76, 20.004], [8.664, 0.024, 20.793], [8.515, 1.37, 16.988], [1.606, -0.24, 17.628], [-0.052, 1.625, 22.804], [7.339, 5.553, 16.756], [8.65, 5.39, 20.998], [6.95, 6.868, 22.808], [8.696, 4.383, 24.569], [5.393, 6.706, 19.242], [5.082, 3.237, 20.292], [6.18, 1.252, 15.572], [5.199, 1.941, 24.621], [3.445, 4.34, 22.615], [0.193, 3.913, 20.585], [5.632, 6.675, 17.094], [6.946, 4.342, 22.613], [3.448, 1.618, 22.808], [5.197, 4.383, 24.571], [3.447, 3.09, 24.199], [8.7, 1.942, 24.624], [1.696, 0.507, 23.093], [3.705, 5.512, 18.738], [5.199, 7.192, 24.622], [6.949, 3.089, 24.197], [1.698, 4.384, 24.578], [4.121, 5.134, 16.406], [1.234, 8.833, 14.319], [8.579, 3.592, 10.723], [3.31, 0.384, 18.556], [7.674, 4.803, 14.911], [10.34, -0.034, 18.679], [7.006, 5.306, 18.917], [1.524, 6.8, 18.414], [4.596, 1.514, 13.35], [7.449, -0.505, 16.457], [0.988, 2.675, 15.014], [8.985, 1.923, 14.464], [9.414, 7.662, 13.31], [-0.108, 2.677, 18.636], [5.188, 1.844, 18.228], [8.762, 5.424, 13.063]]}, "run_times": ["melt and quench of 2 cells with the learned potential PET-MAD, 64 runs (160 atoms): 3,573 to 6,079 s each on 4 vCPUs (AMD EPYC, Intel Xeon).", "r²SCAN relaxation, 128 runs (160 atoms): 104 to 586 s each on 16 vCPUs (AMD EPYC, Intel Xeon).", "HSE06 single point, 4 runs (160 atoms): 405 to 635 s each on 16 vCPUs (AMD EPYC)."]}